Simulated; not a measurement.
{"film": "amorphous Ga–Zn oxide (Ga:Zn = 1:1)", "defect": "one added O", "series": "Added O atoms in amorphous Ga–Zn oxide (Ga:Zn = 1:1), from site to site", "method": "Plane-wave PAW DFT in our DFT code, at the one k-point (¼, ¼, ¼) and at the film's own fixed lattice. r²SCAN found the structures, with the middle of a smooth cutoff at 330 eV in the searches and then at 540 eV. HSE06, DD-PBE0 and HISS are single points at those structures, at 510 eV. DD-PBE0 has 1/ε∞ = 0.306 of exact exchange, by the film's calculated ε∞, and HISS is a double range-separated hybrid. An even number of electrons was relaxed without spin, and then tested for a lower magnetic state in r²SCAN, but in the hybrids only at a peroxide's saddles with a narrow gap. \"HSE06, relaxed\" is no single point, but has each structure converged again in HSE06. At each charge DFT relaxed starting structures about the site. Where a first round of those gave a form of the wanted sort, with an even number of electrons, a learned potential proposed more. The lowest form of that sort was taken, which needn't be the lowest in the cell. Where hops were searched, it then settled, step by step, into any lower minimum that it reaches with its charge kept, either over less than 0.2 eV or, if that minimum is no hop away, by a way no higher than its lowest hop. The film wasn't annealed about it. At −2 the added O is an oxide ion like the rest, and is taken to be the one that is left over when all O are matched to the perfect film's sites by the least movement. At 0 two O are bonded, as a peroxide. The first starts lay within about 3.5 Å of the chosen O, and were followed wherever they relaxed to. The charge −1, which has one hole within 4.2 Å of the added O, was searched from their forms. A single hole counts as trapped if two atoms have at least 0.45 of its spin in r²SCAN, by Hirshfeld's moments. r²SCAN tends to spread a hole, and to distort the film too little about it. It may find none where a hybrid would, and the hybrids' single points may bind one too weakly. That, or a missed form, would make the correlation energy U too low. So a hole was also relaxed in HSE06 directly, with the metals pushed back from one O near the defect, and the spin set there. It began from r²SCAN's lowest minimum, or from the form with no hole, and r²SCAN's starts may include its result. In \"HSE06, relaxed\", levels and comparisons between sites take the lower of the two forms, unless that hole went over 4.2 Å away. Where it's over 0.1 eV the lower, those comparisons leave out the other methods' values that involve this charge, as a film's means always do. They leave out those values in every method where HSE06's hole didn't stay at the defect, and r²SCAN's lies over 0.2 eV above one that spread or went elsewhere. A formation energy has the Fermi level at the same method's conduction edge, counts O from ½O₂ at rest, and has Kumagai and Oba's correction for a charge's images. A level (q/q′) is the Fermi level at which those charges' lowest forms tie. Unless they say otherwise, levels are counted from the same method's conduction edge in the perfect cell, with its atoms at rest, so a positive one is in the band. The valence edge is that cell's highest filled level, and a level under it means that the holes would rather be in the band. Two charges' forms may lie at different places, and what is calculated from both then includes the energy of that move. The edges are from a 2×2×2 mesh through Γ. Electrons that spread over more than a quarter of the atoms are the band's, and give no value. Atoms' charges and spins, lengths and harmonic wavenumbers are r²SCAN's, the last with all but the defect's own atoms held. A free energy adds the ideal gases, those atoms' modes and an O₂'s spin states, less the chosen O's three modes for each O of the film that those atoms include or replace, and no other change in the film's vibrations or edges. To see whether the glass itself had relaxed, each of r²SCAN's forms was undone and relaxed, which can miss a gain. A form one hop away wasn't, and may include one. It's the end of a hop that was recorded, and others may end lower. In, Ga and Zn count as bonded to O, F or N within 2.65, 2.35 and 2.5 Å, and to Cl within 0.35 more. Two anions are bonded within 2.1 Å, or 2.3 with Cl. A metal's count of O leaves out an added O₂. Its bond to O is broken or made if it passes that length by 0.15 Å on both sides. Coordinates are in Å from the middle of the defect's anions, or from the O that has most of a lone hole, as are a form's distances to the chosen site and to other forms. The film's change leaves out any atom that is added or taken out, with its bonds.", "film's_making": "The film is modelled by 8 cubic, periodic and stoichiometric cells of 162 atoms, with no surface and no hydrogen of their own. A learned potential cooled each from a melt, at 10 K/ps from 1,900 to 700 K, at no pressure. r²SCAN relaxed the cells to zero pressure, though a cube keeps a shear stress of about 1 GPa, and aged them: it put a vacancy (neutral, and +2) or a proton at each O, or a hydride beside each metal atom, relaxed, undid that and relaxed again, and kept any form that was over 0.04 eV lower with no O–O or metal–metal bond. A wider search can still find lower ones. A sputtered or ALD film isn't made so, and its structure may differ.", "known_errors": "At 30 sites of ten such defects in three compositions, r²SCAN's search was repeated with up to twice the starts and other random shakes. Of their 55 forms, 51 kept their energy within 0.05 eV. The other four differed by 0.3 to 0.5 eV (20 to 35% of r²SCAN's mean gap), two each way, so a search can miss a lower form. In cells four times as large, relaxed again in r²SCAN at the lower cutoff and with no new search, 55 formation energies moved by 0.13 eV, and 39 levels by 0.12 (root mean squares; both about 9% of that gap). Those of charged added O, of two holes and of two trapped electrons moved by up to 0.5. At the same structures, 16 r²SCAN levels differed in VASP by 0.04 eV, and 47 formation energies by 0.08 (root mean squares; 3 and 6% of that gap). From each method's conduction edge, 27 two-electron levels of added O, and of N, F or Cl in an O's place, lay on average 0.60 eV higher in r²SCAN than in the RPA with G₀W₀'s edge, and 0.42 higher in HSE06 (20 and 14% of G₀W₀'s gap). DD-PBE0's and HISS's differed from the RPA's by 2 and 4% of it (root mean squares).", "lab_check": "No energy or level of this defect in an amorphous film was compared with a measurement, so those and their trends with composition are unchecked. We found no sound measured energy of a peroxide of In, Ga or Zn. In crystals, the enthalpies of making Li₂O₂, SrO₂ and BaO₂ from their metals' oxides and O₂ were compared with measured ones, at 298 K and with r²SCAN's harmonic modes. HSE06's were too high by 0.29 eV for each added O (a root mean square; 49% of their size), which misses our bar of 0.2 eV, DD-PBE0's by 49%, HISS's by 41% and r²SCAN's by 27%. HSE06's changes between metals were off by 17% of the measured changes, within our bar of 50%. HSE06's gap of amorphous InGaZnO₄ is 21% under measured ones, and DD-PBE0's and HISS's are 8 to 9% over.", "cell": {"atoms": "Ga36 Zn36 O90", "side_Å": 12.65, "film's_density_g/cm³": 5.17}, "site": "cell 8, site 98, an O that was chosen at random, apart from its cell's others, though its defect then led to a lower form of the cell", "cell's_gap_eV": {"r²SCAN": 1.52, "HSE06": 2.74, "DD-PBE0": 4.0, "HISS": 3.66, "HSE06, relaxed": 2.77}, "calculated_static_permittivity_in_the_correction": 10.8, "charges": [{"charge": "0", "starting_structures": "48", "it_is": "a peroxide ion", "bonds": ["O–O at 1.479 Å"], "its_anions": [{"atom": "O", "its_metals_(and_how_many_O_each_has)": "Ga at 1.89 Å (4 O), Zn at 2.00 Å (4 O), Zn at 2.43 Å (5 O)", "Bader_charge_e": -0.74}, {"atom": "O", "its_metals_(and_how_many_O_each_has)": "Zn at 1.97 Å (5 O), Zn at 1.97 Å (4 O)", "Bader_charge_e": -0.67}], "from_the_chosen_site_Å": 2.88, "film's_change": {"furthest_move": "O by 0.74 Å", "move_over_0.5_Å": "1 O", "bonds_broken": "1 Ga–O and 1 Zn–O"}, "atoms_within_3.5_Å_xyz": "O 0.30 0.36 -0.57; O -0.30 -0.36 0.57; Ga -0.39 2.11 -0.43; Zn -0.13 -0.89 -2.08; Zn -2.00 -1.24 0.12; Zn 0.77 -0.38 2.23; Zn 2.51 1.27 -0.11; O -2.05 -0.90 -1.81; O -0.98 2.45 1.28; O 0.62 -2.58 -1.32; O 1.95 1.32 1.83; O 2.88 -0.53 -0.81; Ga 2.17 -2.20 -0.40; O 1.34 2.80 -0.55; O 1.91 -2.27 1.41; O -1.88 2.25 -1.50", "its_own_atoms'_wavenumbers_cm⁻¹": [886, 558, 525, 354, 265, 173], "formation_energy_eV": {"r²SCAN": 0.81, "HSE06": 0.97, "DD-PBE0": 0.93, "HISS": 0.81, "HSE06, relaxed": 0.96}, "to_add_for_a_free_energy_eV": {"against": "0.2 bar of O₂"}}, {"charge": "−1", "starting_structures": "17, of which 14 trapped their charge on other atoms", "its_anions": [{"atom": "O", "its_metals_(and_how_many_O_each_has)": "Ga at 1.84 Å (4 O), Ga at 1.99 Å (5 O)", "Bader_charge_e": -1.02, "spin": 0.5}], "atoms_with_at_least_0.1_of_the_hole's_spin": [{"atom": "O", "its_metals_(and_how_many_O_each_has)": "Ga at 1.84 Å (4 O), Ga at 1.99 Å (5 O)", "Bader_charge_e": -1.02, "spin": 0.5, "is_the_defect's_own_atom": true}, {"atom": "O", "its_metals_(and_how_many_O_each_has)": "Ga at 1.87 Å (4 O), Ga at 1.91 Å (5 O), Zn at 2.39 Å (5 O)", "Bader_charge_e": -1.09, "spin": 0.37, "from_the_first_Å": 2.22, "is_the_defect's_own_atom": false}], "from_the_chosen_site_Å": 6.36, "film's_change": {"furthest_move": "O by 0.87 Å", "move_over_0.5_Å": "1 O", "bonds_broken": "1 Ga–O"}, "atoms_within_3.5_Å_xyz": "O 0.00 0.00 0.00; Ga -0.93 1.34 -0.85; Ga 0.54 -1.54 -1.13; O 1.08 0.10 -1.94; O -2.06 1.57 0.70; Ga -1.81 0.22 2.00; O -1.31 -1.60 1.80; O 1.06 -2.52 0.40; O -1.26 -1.87 -1.66; Ga 0.49 -1.98 2.04; O 2.38 1.56 0.58; Ga 2.56 0.87 -1.09; Zn -2.22 -1.99 -0.07; O -0.06 2.94 -0.88; O -1.86 1.05 -2.38; Zn 1.17 3.02 0.66; O 1.84 -0.85 2.61; O -0.54 0.95 3.19", "formation_energy_eV": {"r²SCAN": 0.03, "HSE06": 0.2, "DD-PBE0": -0.31, "HISS": -0.12, "HSE06, relaxed": 0.17}, "of_which_the_images'_correction_in_r²SCAN_eV": 0.13, "the_hole_as_it_relaxed_in_HSE06_directly,_with_that_method's_lengths_and_spins": {"its_anions": [{"atom": "O", "its_metals_(and_how_many_O_each_has)": "Ga at 1.84 Å (4 O), Ga at 2.01 Å (5 O)", "spin": 0.55}], "atoms_with_at_least_0.1_of_the_hole's_spin": [{"atom": "O", "its_metals_(and_how_many_O_each_has)": "Ga at 1.84 Å (4 O), Ga at 2.01 Å (5 O)", "spin": 0.55, "is_the_defect's_own_atom": true}, {"atom": "O", "its_metals_(and_how_many_O_each_has)": "Ga at 1.86 Å (4 O), Ga at 1.90 Å (5 O)", "spin": 0.37, "from_the_first_Å": 2.16, "is_the_defect's_own_atom": false}], "from_the_chosen_site_Å": 6.37, "from_the_other_charges'_forms_Å": {"0": 6.0, "−2": 0.4}, "film's_change": {"furthest_move": "O by 0.79 Å", "move_over_0.5_Å": "1 O", "bonds_broken": "1 Ga–O"}, "formation_energy_eV": {"HSE06, relaxed": 0.17}}}, {"charge": "−2", "starting_structures": "39", "it_is": "an oxide ion", "its_anions": [{"atom": "O", "its_metals_(and_how_many_O_each_has)": "Ga at 1.85 Å (5 O), Ga at 2.00 Å (5 O), Ga at 2.04 Å (5 O)", "Bader_charge_e": -1.33}], "from_the_chosen_site_Å": 6.64, "film's_change": {"furthest_move": "O by 0.75 Å", "move_over_0.5_Å": "1 O"}, "atoms_within_3.5_Å_xyz": "O 0.00 0.00 0.00; Ga -0.48 1.34 -1.18; Ga -1.27 0.32 1.51; Ga 0.81 -1.32 -1.32; O -1.78 1.77 0.34; O 1.27 0.31 -2.18; O -1.06 -1.64 1.64; Zn -1.86 -1.90 -0.30; Ga 0.76 -1.91 1.78; O 1.37 -2.39 0.13; O -0.96 -1.74 -1.93; O -0.15 1.05 2.88; O 2.66 1.64 0.29; O 0.28 3.02 -1.18; O -1.52 1.17 -2.67; O 2.16 -0.80 2.34; Ga 2.82 0.99 -1.40; O -3.26 -0.62 0.06; Zn 1.48 3.13 0.37", "its_own_atoms'_wavenumbers_cm⁻¹": [602, 519, 276], "formation_energy_eV": {"r²SCAN": -1.43, "HSE06": -1.67, "DD-PBE0": -2.73, "HISS": -2.46, "HSE06, relaxed": -1.71}, "of_which_the_images'_correction_in_r²SCAN_eV": 0.53, "to_add_for_a_free_energy_eV": {"against": "0.2 bar of O₂", "100 °C": 0.39, "250 °C": 0.54}}], "between_the_charges'_forms_in_r²SCAN_Å": {"0 and −1": 6.0, "0 and −2": 6.3, "−1 and −2": 0.4}, "levels_from_the_conduction_edge_eV": {"(0/−2)": {"r²SCAN": -1.12, "HSE06": -1.32, "DD-PBE0": -1.83, "HISS": -1.63, "HSE06, relaxed": -1.34}, "(0/−1)": {"r²SCAN": -0.78, "HSE06": -0.77, "DD-PBE0": -1.24, "HISS": -0.93, "HSE06, relaxed": -0.79}, "(−1/−2)": {"r²SCAN": -1.46, "HSE06": -1.87, "DD-PBE0": -2.42, "HISS": -2.34, "HSE06, relaxed": -1.88}}, "those_levels_over_the_valence_edge_eV": {"(0/−2)": {"r²SCAN": 0.4, "HSE06": 1.41, "DD-PBE0": 2.17, "HISS": 2.03, "HSE06, relaxed": 1.44}, "(0/−1)": {"r²SCAN": 0.74, "HSE06": 1.96, "DD-PBE0": 2.76, "HISS": 2.73, "HSE06, relaxed": 1.98}, "(−1/−2)": {"r²SCAN": 0.07, "HSE06": 0.86, "DD-PBE0": 1.58, "HISS": 1.32, "HSE06, relaxed": 0.89}}, "correlation_energy_U,_the_second_electron's_level_less_the_first's_eV": {"r²SCAN": -0.67, "HSE06": -1.1, "DD-PBE0": -1.18, "HISS": -1.41, "HSE06, relaxed": -1.09}, "stablest_of_these_charges_at_the_conduction_edge,_before_any_hop": {"r²SCAN": "−2", "HSE06": "−2", "DD-PBE0": "−2", "HISS": "−2", "HSE06, relaxed": "−2"}, "those_methods_agree_on_it": true, "notes": ["Adding this defect and undoing it lowered the cell by 0.10 eV in r²SCAN, so the search began again from the lower cell, in which the chosen O may have moved, and all values are counted from that.", "At charge −2, this is the form into which it settled while its hops were searched, 0.56 eV under the first search's lowest in r²SCAN.", "At charge −1, r²SCAN's search also reached a form that is 0.35 eV lower, but isn't counted, as it traps its charge on other atoms."], "note_on_the_runs": "A run of rough relaxations has up to four, with the time of all and the steps of the longest.", "run_times": ["rough r²SCAN relaxations of a search, in our DFT code, 87 runs (162 to 163 atoms): 56 to 1,399 s each on 4 vCPUs (AMD EPYC, AMD EPYC 9755, Intel Xeon).", "relaxations with a learned potential, and not DFT, 4 runs (163 atoms): 5 to 7 s each on one shared H100.", "r²SCAN relaxation and single point, in our DFT code, 9 runs (162 to 163 atoms): 168 to 463 s each on 8 vCPUs (AMD EPYC, AMD EPYC 9755).", "single points in HSE06, DD-PBE0, HISS, with the search for lower states, in our DFT code, 8 runs (162 to 163 atoms): 39 to 109 s each on one H100.", "HSE06 relaxation and single point, in our DFT code, 11 runs (162 to 163 atoms): 20 to 57 s each on one H100.", "r²SCAN force constants by finite differences, in our DFT code, 6 runs (162 to 163 atoms): 178 to 597 s each on 8 vCPUs (AMD EPYC, Intel Xeon).", "the molecule O₂ in each method, in our DFT code (2 atoms): 79 s on one H200.", "single points in r²SCAN, HSE06, DD-PBE0, HISS, with the search for lower states, in our DFT code (162 atoms): 121 s on one H100.", "single points in HSE06, with the search for lower states, in our DFT code (162 atoms): 35 s on one H100."]}